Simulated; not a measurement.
{"material": "amorphous La₀.₇Y₀.₃O₁.₂₉N₀.₁₄ on 4H-SiC", "family": "amorphous insulators on GaN and silicon carbide", "design": {"channel": "4H-SiC", "host": "La", "guest": "Y", "share": 0.3, "nitrogen": 0.1}, "what": "one periodic stack of partly crystallised La₀.₇Y₀.₃O₁.₂₉N₀.₁₄ and 4H-SiC(0001), with two interfaces", "formula": "La25Y11C120H24N6O57Si120", "method": "Quenched from the melt with the learned potential PET-MAD, and partly relaxed in r²SCAN with the channel's inner planes held. The barriers use this stack's line-up, HSE06 edges for the channel, and dielectric-dependent PBE0 edges for the vibrating glass. The channel is two mirrored halves, whose backs are capped with hydrogen and face each other across a gap.", "check_against_measurements": {"summary": "Barriers for holes were compared with 18 photoemission values from three groups, mostly of simple oxides on GaN. A change of insulator within one group's values was 0.63 eV off, against 1.03 eV for predicting no change, but among the metal oxides alone it was hardly better than predicting no change. Barriers for electrons failed the same check (1.6 eV off, no better than no change), and oxynitrides, the interface's own dipole and the other properties are unchecked.", "properties": {"barrier for holes": {"bar": "missed, with an error in a change of 0.63 eV, where 0.5 was allowed and predicting no change gives 1.03", "least_change_taken_as_resolved": "0.65 eV"}}, "failed": {"barrier for electrons": "an error in a change of 1.63 eV, against a bar of 0.50 and 1.60 for predicting no change"}}, "known_limit": "Against 12 measured cases on GaN and SiC, ten of this method's conduction edges were within about 0.8 eV, as often high as low. MgO's was about 3 eV too low, and that of an oxide of Al and Ti 1.5 eV too high. So a change in the barrier for electrons between insulators was no better than predicting none.", "caveats": ["By our own rule, a cell is partly crystallised if its cations' strongest Bragg peak is over half a perfect crystal's. Glassy ones have 0.15 to 0.4 of it, and some lie between.", "The hybrid's gaps of these glasses can miss those of real films by about 2 eV either way. Silica's is 9.9 eV against a measured 8.9 (Afanas'ev and Stesmans, 2000), and MgO's barriers on GaN are 2.3 eV for holes and 0.1 for electrons, against a measured 1.2 and 2.8 (Supardan and colleagues, 2019)."], "caution": "Some of these results are doubtful; see the notes after them.", "quench_ps": 13.8, "partly_crystallised": true, "strongest_bragg_peak_of_the_cations": 0.757, "barriers_ev": {"electrons": -0.082, "holes": 0.588}, "r2scan_gap_at_one_k_point_ev": 1.19, "largest_force_left_ev_angstrom": 0.123, "structure_from_learned_potential": {"lattice_angstrom": [[9.228, 5.328, 0.0], [-9.228, 5.328, 0.0], [0.0, 0.0, 46.168]], "sites_fractional": [["Si", 0.9944, 0.5002, 0.5942], ["Si", 0.1647, 0.8327, 0.5949], ["Si", 0.9983, 0.0002, 0.5947], ["Si", 0.1687, 0.3402, 0.5933], ["Si", 0.3363, 0.6687, 0.5955], ["Si", 0.334, 0.1672, 0.5959], ["Si", 0.5015, 0.5017, 0.5942], ["Si", 0.6666, 0.8373, 0.5938], ["Si", 0.5041, 0.0021, 0.5936], ["Si", 0.6667, 0.3333, 0.5896], ["Si", 0.8287, 0.6654, 0.5938], ["Si", 0.8387, 0.1723, 0.5938], ["C", 0.1667, 0.6667, 0.5813], ["C", 0.3339, 0.0008, 0.5812], ["C", 0.1673, 0.1682, 0.5812], ["C", 0.3365, 0.5035, 0.58], ["C", 0.4998, 0.8346, 0.5799], ["C", 0.4976, 0.3328, 0.5801], ["C", 0.6657, 0.6691, 0.58], ["C", 0.8345, 0.0025, 0.5801], ["C", 0.6693, 0.1676, 0.5792], ["C", 0.8318, 0.5023, 0.5788], ["C", 0.9982, 0.8329, 0.5807], ["C", 0.0016, 0.3378, 0.5795], ["Si", 0.1669, 0.6667, 0.5399], ["Si", 0.3331, 1.0, 0.5398], ["Si", 0.1668, 0.1668, 0.5398], ["Si", 0.334, 0.501, 0.5393], ["Si", 0.4994, 0.833, 0.5393], ["Si", 0.4992, 0.333, 0.5391], ["Si", 0.6664, 0.6673, 0.5393], ["Si", 0.8337, 0.0004, 0.5394], ["Si", 0.6671, 0.1667, 0.5386], ["Si", 0.8332, 0.5004, 0.5385], ["Si", 0.9996, 0.8332, 0.5396], ["Si", 0.0004, 0.3342, 0.5391], ["C", 0.1667, 0.5, 0.5255], ["C", 0.3333, 0.8333, 0.5255], ["C", 0.1667, 1.0, 0.5255], ["C", 0.3333, 0.3333, 0.5255], ["C", 0.5, 0.6667, 0.5255], ["C", 0.5, 0.1667, 0.5255], ["C", 0.6667, 0.5, 0.5255], ["C", 0.8333, 0.8333, 0.5255], ["C", 0.6667, 1.0, 0.5255], ["C", 0.8333, 0.3333, 0.5255], ["C", 0.0, 0.6667, 0.5255], ["C", 0.0, 0.1667, 0.5255], ["Si", 0.1667, 0.5, 0.4845], ["Si", 0.3333, 0.8333, 0.4845], ["Si", 0.1667, 1.0, 0.4845], ["Si", 0.3333, 0.3333, 0.4845], ["Si", 0.5, 0.6667, 0.4845], ["Si", 0.5, 0.1667, 0.4845], ["Si", 0.6667, 0.5, 0.4845], ["Si", 0.8333, 0.8333, 0.4845], ["Si", 0.6667, 1.0, 0.4845], ["Si", 0.8333, 0.3333, 0.4845], ["Si", 0.0, 0.6667, 0.4845], ["Si", 0.0, 0.1667, 0.4845], ["C", 0.1667, 0.6667, 0.4708], ["C", 0.3333, 0.0, 0.4708], ["C", 0.1667, 0.1667, 0.4708], ["C", 0.3333, 0.5, 0.4708], ["C", 0.5, 0.8333, 0.4708], ["C", 0.5, 0.3333, 0.4708], ["C", 0.6667, 0.6667, 0.4708], ["C", 0.8333, 0.0, 0.4708], ["C", 0.6667, 0.1667, 0.4708], ["C", 0.8333, 0.5, 0.4708], ["C", 0.0, 0.8333, 0.4708], ["C", 0.0, 0.3333, 0.4708], ["Si", 0.1667, 0.6667, 0.43], ["Si", 0.3333, 0.0, 0.43], ["Si", 0.1667, 0.1667, 0.43], ["Si", 0.3333, 0.5, 0.43], ["Si", 0.5, 0.8333, 0.43], ["Si", 0.5, 0.3333, 0.43], ["Si", 0.6667, 0.6667, 0.43], ["Si", 0.8333, 0.0, 0.43], ["Si", 0.6667, 0.1667, 0.43], ["Si", 0.8333, 0.5, 0.43], ["Si", 0.0, 0.8333, 0.43], ["Si", 0.0, 0.3333, 0.43], ["C", 1.0, 0.5, 0.4165], ["C", 0.1667, 0.8333, 0.4165], ["C", 0.0, 0.0, 0.4165], ["C", 0.1667, 0.3333, 0.4165], ["C", 0.3333, 0.6667, 0.4165], ["C", 0.3333, 0.1667, 0.4165], ["C", 0.5, 0.5, 0.4165], ["C", 0.6667, 0.8333, 0.4165], ["C", 0.5, 1.0, 0.4165], ["C", 0.6667, 0.3333, 0.4165], ["C", 0.8333, 0.6667, 0.4165], ["C", 0.8333, 0.1667, 0.4165], ["Si", 1.0, 0.5, 0.3754], ["Si", 0.1667, 0.8333, 0.3754], ["Si", 0.0, 0.0, 0.3754], ["Si", 0.1667, 0.3333, 0.3754], ["Si", 0.3333, 0.6667, 0.3754], ["Si", 0.3333, 0.1667, 0.3754], ["Si", 0.5, 0.5, 0.3754], ["Si", 0.6667, 0.8333, 0.3754], ["Si", 0.5, 1.0, 0.3754], ["Si", 0.6667, 0.3333, 0.3754], ["Si", 0.8333, 0.6667, 0.3754], ["Si", 0.8333, 0.1667, 0.3754], ["C", 0.1667, 0.6667, 0.3618], ["C", 0.3333, 0.0, 0.3618], ["C", 0.1667, 0.1667, 0.3618], ["C", 0.3333, 0.5, 0.3618], ["C", 0.5, 0.8333, 0.3618], ["C", 0.5, 0.3333, 0.3618], ["C", 0.6667, 0.6667, 0.3618], ["C", 0.8333, 0.0, 0.3618], ["C", 0.6667, 0.1667, 0.3618], ["C", 0.8333, 0.5, 0.3618], ["C", 0.0, 0.8333, 0.3618], ["C", 0.0, 0.3333, 0.3618], ["H", 0.1667, 0.6667, 0.3386], ["H", 0.3333, 0.0, 0.3386], ["H", 0.1667, 0.1667, 0.3386], ["H", 0.3333, 0.5, 0.3386], ["H", 0.5, 0.8333, 0.3386], ["H", 0.5, 0.3333, 0.3386], ["H", 0.6667, 0.6667, 0.3386], ["H", 0.8333, 0.0, 0.3386], ["H", 0.6667, 0.1667, 0.3386], ["H", 0.8333, 0.5, 0.3386], ["H", 0.0, 0.8333, 0.3386], ["H", 0.0, 0.3333, 0.3386], ["Si", 0.9978, 0.5027, 0.9993], ["Si", 0.1685, 0.8346, 0.0061], ["Si", 0.9989, 0.0068, 0.9993], ["Si", 0.1661, 0.34, 0.9987], ["Si", 0.3472, 0.6706, 0.9998], ["Si", 0.3252, 0.1654, 0.0017], ["Si", 0.4943, 0.4927, 0.0001], ["Si", 0.6687, 0.8436, 0.0001], ["Si", 0.4902, 0.0032, 0.996], ["Si", 0.6663, 0.3354, 0.9997], ["Si", 0.8291, 0.6688, 0.9977], ["Si", 0.8334, 0.1703, 0.9979], ["C", 0.1714, 0.6667, 0.0126], ["C", 0.3309, 0.0025, 0.0152], ["C", 0.1624, 0.1715, 0.014], ["C", 0.3328, 0.4998, 0.0142], ["C", 0.5016, 0.8416, 0.0134], ["C", 0.4977, 0.3301, 0.0142], ["C", 0.6634, 0.6685, 0.0122], ["C", 0.835, 0.0055, 0.0138], ["C", 0.6645, 0.1669, 0.012], ["C", 0.833, 0.5053, 0.013], ["C", 0.9981, 0.8352, 0.0124], ["C", 0.9982, 0.3371, 0.0128], ["Si", 0.1678, 0.6661, 0.0547], ["Si", 0.3341, 0.0008, 0.0554], ["Si", 0.1655, 0.168, 0.0546], ["Si", 0.3333, 0.4997, 0.0546], ["Si", 0.5007, 0.8355, 0.0541], ["Si", 0.4998, 0.3328, 0.0547], ["Si", 0.666, 0.6668, 0.0538], ["Si", 0.8337, 0.0016, 0.0544], ["Si", 0.6663, 0.1661, 0.0534], ["Si", 0.8329, 0.5006, 0.0541], ["Si", 0.9992, 0.8337, 0.0546], ["Si", 0.9992, 0.3335, 0.0539], ["C", 0.1667, 0.5, 0.0681], ["C", 0.3333, 0.8333, 0.0681], ["C", 0.1667, 1.0, 0.0681], ["C", 0.3333, 0.3333, 0.0681], ["C", 0.5, 0.6667, 0.0681], ["C", 0.5, 0.1667, 0.0681], ["C", 0.6667, 0.5, 0.0681], ["C", 0.8333, 0.8333, 0.0681], ["C", 0.6667, 1.0, 0.0681], ["C", 0.8333, 0.3333, 0.0681], ["C", 0.0, 0.6667, 0.0681], ["C", 0.0, 0.1667, 0.0681], ["Si", 0.1667, 0.5, 0.1091], ["Si", 0.3333, 0.8333, 0.1091], ["Si", 0.1667, 1.0, 0.1091], ["Si", 0.3333, 0.3333, 0.1091], ["Si", 0.5, 0.6667, 0.1091], ["Si", 0.5, 0.1667, 0.1091], ["Si", 0.6667, 0.5, 0.1091], ["Si", 0.8333, 0.8333, 0.1091], ["Si", 0.6667, 1.0, 0.1091], ["Si", 0.8333, 0.3333, 0.1091], ["Si", 0.0, 0.6667, 0.1091], ["Si", 0.0, 0.1667, 0.1091], ["C", 0.1667, 0.6667, 0.1227], ["C", 0.3333, 0.0, 0.1227], ["C", 0.1667, 0.1667, 0.1227], ["C", 0.3333, 0.5, 0.1227], ["C", 0.5, 0.8333, 0.1227], ["C", 0.5, 0.3333, 0.1227], ["C", 0.6667, 0.6667, 0.1227], ["C", 0.8333, 0.0, 0.1227], ["C", 0.6667, 0.1667, 0.1227], ["C", 0.8333, 0.5, 0.1227], ["C", 0.0, 0.8333, 0.1227], ["C", 0.0, 0.3333, 0.1227], ["Si", 0.1667, 0.6667, 0.1636], ["Si", 0.3333, 0.0, 0.1636], ["Si", 0.1667, 0.1667, 0.1636], ["Si", 0.3333, 0.5, 0.1636], ["Si", 0.5, 0.8333, 0.1636], ["Si", 0.5, 0.3333, 0.1636], ["Si", 0.6667, 0.6667, 0.1636], ["Si", 0.8333, 0.0, 0.1636], ["Si", 0.6667, 0.1667, 0.1636], ["Si", 0.8333, 0.5, 0.1636], ["Si", 0.0, 0.8333, 0.1636], ["Si", 0.0, 0.3333, 0.1636], ["C", 1.0, 0.5, 0.1771], ["C", 0.1667, 0.8333, 0.1771], ["C", 0.0, 0.0, 0.1771], ["C", 0.1667, 0.3333, 0.1771], ["C", 0.3333, 0.6667, 0.1771], ["C", 0.3333, 0.1667, 0.1771], ["C", 0.5, 0.5, 0.1771], ["C", 0.6667, 0.8333, 0.1771], ["C", 0.5, 1.0, 0.1771], ["C", 0.6667, 0.3333, 0.1771], ["C", 0.8333, 0.6667, 0.1771], ["C", 0.8333, 0.1667, 0.1771], ["Si", 1.0, 0.5, 0.2181], ["Si", 0.1667, 0.8333, 0.2181], ["Si", 0.0, 0.0, 0.2181], ["Si", 0.1667, 0.3333, 0.2181], ["Si", 0.3333, 0.6667, 0.2181], ["Si", 0.3333, 0.1667, 0.2181], ["Si", 0.5, 0.5, 0.2181], ["Si", 0.6667, 0.8333, 0.2181], ["Si", 0.5, 1.0, 0.2181], ["Si", 0.6667, 0.3333, 0.2181], ["Si", 0.8333, 0.6667, 0.2181], ["Si", 0.8333, 0.1667, 0.2181], ["C", 0.1667, 0.6667, 0.2318], ["C", 0.3333, 0.0, 0.2318], ["C", 0.1667, 0.1667, 0.2318], ["C", 0.3333, 0.5, 0.2318], ["C", 0.5, 0.8333, 0.2318], ["C", 0.5, 0.3333, 0.2318], ["C", 0.6667, 0.6667, 0.2318], ["C", 0.8333, 0.0, 0.2318], ["C", 0.6667, 0.1667, 0.2318], ["C", 0.8333, 0.5, 0.2318], ["C", 0.0, 0.8333, 0.2318], ["C", 0.0, 0.3333, 0.2318], ["H", 0.1667, 0.6667, 0.255], ["H", 0.3333, 0.0, 0.255], ["H", 0.1667, 0.1667, 0.255], ["H", 0.3333, 0.5, 0.255], ["H", 0.5, 0.8333, 0.255], ["H", 0.5, 0.3333, 0.255], ["H", 0.6667, 0.6667, 0.255], ["H", 0.8333, 0.0, 0.255], ["H", 0.6667, 0.1667, 0.255], ["H", 0.8333, 0.5, 0.255], ["H", 0.0, 0.8333, 0.255], ["H", 0.0, 0.3333, 0.255], ["La", 0.5914, 0.1661, 0.7312], ["Y", 0.5332, 0.6645, 0.6609], ["O", 0.8365, 0.5816, 0.692], ["O", 0.0145, 0.8492, 0.8443], ["O", 0.3455, 0.6668, 0.6309], ["Y", 0.9626, 0.2883, 0.736], ["O", 0.8657, 0.9636, 0.7899], ["O", 0.8171, 0.5009, 0.8731], ["O", 0.4519, 0.2827, 0.8425], ["Y", 0.0287, 0.1821, 0.9307], ["La", 0.4703, 0.2536, 0.9332], ["La", 0.8535, 0.4161, 0.796], ["O", 0.3028, 0.8708, 0.8491], ["O", 0.1719, 0.5202, 0.7406], ["O", 0.6088, 0.187, 0.7891], ["La", 0.6665, 0.4081, 0.6565], ["O", 0.5332, 0.4712, 0.6895], ["La", 0.9615, 0.7972, 0.665], ["O", 0.9328, 0.2579, 0.7857], ["O", 0.1769, 0.7407, 0.6923], ["O", 0.7292, 0.0532, 0.8429], ["O", 0.1717, 0.3531, 0.6284], ["O", 0.83, 0.6783, 0.9619], ["La", 0.8044, 0.9059, 0.7317], ["N", 0.1827, 0.0871, 0.9064], ["La", 0.8781, 0.9628, 0.8618], ["O", 0.3123, 0.3781, 0.7874], ["O", 0.7014, 0.7486, 0.8388], ["O", 0.6604, 0.5157, 0.7938], ["O", 0.8153, 0.6497, 0.629], ["O", 0.6717, 0.3487, 0.9646], ["La", 0.3948, 0.7551, 0.7252], ["O", 0.0019, 0.0075, 0.9639], ["La", 0.4945, 0.819, 0.8596], ["O", 0.9495, 0.8068, 0.7444], ["La", 0.4832, 0.6135, 0.7986], ["O", 0.447, 0.2761, 0.7422], ["O", 0.6449, 0.2092, 0.9086], ["O", 0.62, 0.1941, 0.681], ["Y", 0.7086, 0.0448, 0.7951], ["O", 0.5125, 0.891, 0.6871], ["La", 0.1933, 0.0263, 0.7367], ["O", 0.3753, 0.6649, 0.9653], ["O", 0.6772, 0.8603, 0.9648], ["Y", 0.4576, 0.2772, 0.7936], ["O", 0.4895, 0.8389, 0.7994], ["La", 0.8207, 0.2638, 0.8749], ["O", 0.1625, 0.3511, 0.9633], ["La", 0.2493, 0.0724, 0.8584], ["O", 0.1593, 0.8323, 0.6303], ["O", 0.6102, 0.5132, 0.9112], ["O", 0.0115, 0.4461, 0.8389], ["O", 0.9979, 0.9978, 0.6303], ["La", 0.0564, 0.6659, 0.8619], ["La", 0.6002, 0.513, 0.8614], ["La", 0.6674, 0.5245, 0.7307], ["O", 0.7405, 0.0741, 0.7421], ["O", 0.5792, 0.6887, 0.7452], ["O", 0.3522, 0.5846, 0.6904], ["N", 0.0874, 0.2942, 0.692], ["Y", 0.0899, 0.1814, 0.7935], ["La", 0.028, 0.6355, 0.7327], ["O", 0.7688, 0.8551, 0.6835], ["O", 0.0436, 0.6752, 0.7905], ["O", 0.5225, 0.0108, 0.6287], ["O", 0.3455, 0.9306, 0.7465], ["La", 0.3482, 0.9603, 0.6638], ["O", 0.8344, 0.0674, 0.9019], ["La", 0.8796, 0.7648, 0.8003], ["La", 0.1384, 0.9171, 0.9413], ["N", 0.4613, 0.0056, 0.9601], ["O", 0.5122, 0.4997, 0.6293], ["La", 0.1348, 0.5104, 0.6628], ["N", 0.8249, 0.4034, 0.743], ["Y", 0.1514, 0.1816, 0.6565], ["O", 0.0772, 0.7015, 0.9123], ["O", 0.0908, 0.1673, 0.8422], ["La", 0.2872, 0.8701, 0.7975], ["La", 0.1918, 0.5669, 0.932], ["O", 0.484, 0.4705, 0.9652], ["O", 0.0779, 0.1559, 0.7456], ["La", 0.2966, 0.393, 0.7214], ["Y", 0.5778, 0.6657, 0.9395], ["O", 0.2351, 0.0644, 0.7928], ["N", 0.3941, 0.5763, 0.8487], ["O", 0.6631, 0.8438, 0.629], ["O", 0.8399, 0.1666, 0.9625], ["O", 0.9707, 0.4954, 0.6288], ["O", 0.1786, 0.0302, 0.6868], ["Y", 0.1716, 0.3958, 0.8566], ["Y", 0.704, 0.0283, 0.6597], ["O", 0.3379, 0.1696, 0.6315], ["O", 0.5265, 0.794, 0.9085], ["O", 0.843, 0.1793, 0.6286], ["O", 0.0023, 0.5173, 0.964], ["Y", 0.6425, 0.0173, 0.9345], ["La", 0.8282, 0.5089, 0.9284], ["N", 0.0674, 0.3784, 0.8995], ["O", 0.2995, 0.147, 0.9671]]}, "structure_after_r2scan": {"lattice_angstrom": [[9.228, 5.328, 0.0], [-9.228, 5.328, 0.0], [0.0, 0.0, 46.168]], "sites_fractional": [["Si", 0.9977, 0.4986, 0.595], ["Si", 0.1654, 0.8308, 0.5941], ["Si", 0.9991, 0.9988, 0.5949], ["Si", 0.1692, 0.3374, 0.5934], ["Si", 0.3373, 0.6674, 0.5951], ["Si", 0.3337, 0.1628, 0.5954], ["Si", 0.5014, 0.4994, 0.5939], ["Si", 0.6665, 0.8356, 0.5938], ["Si", 0.5036, 0.9993, 0.5937], ["Si", 0.6663, 0.3313, 0.5838], ["Si", 0.8285, 0.6669, 0.5939], ["Si", 0.8404, 0.1702, 0.5939], ["C", 0.1668, 0.6647, 0.5811], ["C", 0.3348, 0.9987, 0.5808], ["C", 0.1681, 0.1666, 0.5812], ["C", 0.3366, 0.5013, 0.58], ["C", 0.5005, 0.8337, 0.5798], ["C", 0.4979, 0.3304, 0.5798], ["C", 0.6654, 0.6676, 0.5799], ["C", 0.8348, 0.0008, 0.5803], ["C", 0.6697, 0.1659, 0.5794], ["C", 0.8328, 0.5013, 0.5798], ["C", 0.9985, 0.8318, 0.5806], ["C", 0.0021, 0.3362, 0.5798], ["Si", 0.1672, 0.6659, 0.5399], ["Si", 0.3329, 0.9991, 0.5397], ["Si", 0.1665, 0.166, 0.5399], ["Si", 0.3341, 0.501, 0.5394], ["Si", 0.4992, 0.8326, 0.5393], ["Si", 0.4984, 0.3326, 0.5382], ["Si", 0.6663, 0.6677, 0.5393], ["Si", 0.8342, 0.0001, 0.5395], ["Si", 0.6671, 0.1655, 0.538], ["Si", 0.8342, 0.5011, 0.5381], ["Si", 0.9994, 0.8334, 0.5396], ["Si", 0.001, 0.334, 0.5393], ["C", 0.1667, 0.5, 0.5255], ["C", 0.3333, 0.8333, 0.5255], ["C", 0.1667, 1.0, 0.5255], ["C", 0.3333, 0.3333, 0.5255], ["C", 0.5, 0.6667, 0.5255], ["C", 0.5, 0.1667, 0.5255], ["C", 0.6667, 0.5, 0.5255], ["C", 0.8333, 0.8333, 0.5255], ["C", 0.6667, 1.0, 0.5255], ["C", 0.8333, 0.3333, 0.5255], ["C", 0.0, 0.6667, 0.5255], ["C", 0.0, 0.1667, 0.5255], ["Si", 0.1667, 0.5, 0.4845], ["Si", 0.3333, 0.8333, 0.4845], ["Si", 0.1667, 1.0, 0.4845], ["Si", 0.3333, 0.3333, 0.4845], ["Si", 0.5, 0.6667, 0.4845], ["Si", 0.5, 0.1667, 0.4845], ["Si", 0.6667, 0.5, 0.4845], ["Si", 0.8333, 0.8333, 0.4845], ["Si", 0.6667, 1.0, 0.4845], ["Si", 0.8333, 0.3333, 0.4845], ["Si", 0.0, 0.6667, 0.4845], ["Si", 0.0, 0.1667, 0.4845], ["C", 0.1667, 0.6667, 0.4708], ["C", 0.3333, 0.0, 0.4708], ["C", 0.1667, 0.1667, 0.4708], ["C", 0.3333, 0.5, 0.4708], ["C", 0.5, 0.8333, 0.4708], ["C", 0.5, 0.3333, 0.4708], ["C", 0.6667, 0.6667, 0.4708], ["C", 0.8333, 0.0, 0.4708], ["C", 0.6667, 0.1667, 0.4708], ["C", 0.8333, 0.5, 0.4708], ["C", 0.0, 0.8333, 0.4708], ["C", 0.0, 0.3333, 0.4708], ["Si", 0.1667, 0.6667, 0.43], ["Si", 0.3333, 0.0, 0.43], ["Si", 0.1667, 0.1667, 0.43], ["Si", 0.3333, 0.5, 0.43], ["Si", 0.5, 0.8333, 0.43], ["Si", 0.5, 0.3333, 0.43], ["Si", 0.6667, 0.6667, 0.43], ["Si", 0.8333, 0.0, 0.43], ["Si", 0.6667, 0.1667, 0.43], ["Si", 0.8333, 0.5, 0.43], ["Si", 0.0, 0.8333, 0.43], ["Si", 0.0, 0.3333, 0.43], ["C", 1.0, 0.5, 0.4165], ["C", 0.1667, 0.8333, 0.4165], ["C", 0.0, 0.0, 0.4165], ["C", 0.1667, 0.3333, 0.4165], ["C", 0.3333, 0.6667, 0.4165], ["C", 0.3333, 0.1667, 0.4165], ["C", 0.5, 0.5, 0.4165], ["C", 0.6667, 0.8333, 0.4165], ["C", 0.5, 1.0, 0.4165], ["C", 0.6667, 0.3333, 0.4165], ["C", 0.8333, 0.6667, 0.4165], ["C", 0.8333, 0.1667, 0.4165], ["Si", 1.0, 0.5, 0.3754], ["Si", 0.1667, 0.8333, 0.3754], ["Si", 0.0, 0.0, 0.3754], ["Si", 0.1667, 0.3333, 0.3754], ["Si", 0.3333, 0.6667, 0.3754], ["Si", 0.3333, 0.1667, 0.3754], ["Si", 0.5, 0.5, 0.3754], ["Si", 0.6667, 0.8333, 0.3754], ["Si", 0.5, 1.0, 0.3754], ["Si", 0.6667, 0.3333, 0.3754], ["Si", 0.8333, 0.6667, 0.3754], ["Si", 0.8333, 0.1667, 0.3754], ["C", 0.1667, 0.6667, 0.3618], ["C", 0.3333, 0.0, 0.3618], ["C", 0.1667, 0.1667, 0.3618], ["C", 0.3333, 0.5, 0.3618], ["C", 0.5, 0.8333, 0.3618], ["C", 0.5, 0.3333, 0.3618], ["C", 0.6667, 0.6667, 0.3618], ["C", 0.8333, 0.0, 0.3618], ["C", 0.6667, 0.1667, 0.3618], ["C", 0.8333, 0.5, 0.3618], ["C", 0.0, 0.8333, 0.3618], ["C", 0.0, 0.3333, 0.3618], ["H", 0.1667, 0.6667, 0.3386], ["H", 0.3333, 0.0, 0.3386], ["H", 0.1667, 0.1667, 0.3386], ["H", 0.3333, 0.5, 0.3386], ["H", 0.5, 0.8333, 0.3386], ["H", 0.5, 0.3333, 0.3386], ["H", 0.6667, 0.6667, 0.3386], ["H", 0.8333, 0.0, 0.3386], ["H", 0.6667, 0.1667, 0.3386], ["H", 0.8333, 0.5, 0.3386], ["H", 0.0, 0.8333, 0.3386], ["H", 0.0, 0.3333, 0.3386], ["Si", 0.9989, 0.5005, 0.9995], ["Si", 0.1669, 0.8313, 0.0088], ["Si", 0.0007, 0.0028, 0.9992], ["Si", 0.1651, 0.3362, 0.9991], ["Si", 0.3464, 0.6681, 0.0004], ["Si", 0.3268, 0.1663, 0.0017], ["Si", 0.4938, 0.4909, 0.0001], ["Si", 0.6683, 0.8406, 0.0004], ["Si", 0.4893, 0.9987, 0.9963], ["Si", 0.6672, 0.3328, 0.9997], ["Si", 0.8279, 0.6649, 0.9978], ["Si", 0.8332, 0.1664, 0.998], ["C", 0.1712, 0.665, 0.013], ["C", 0.3303, 0.0009, 0.0149], ["C", 0.1629, 0.1689, 0.0141], ["C", 0.3322, 0.4971, 0.0143], ["C", 0.5015, 0.839, 0.0137], ["C", 0.4992, 0.3294, 0.0141], ["C", 0.6632, 0.6663, 0.0122], ["C", 0.8361, 0.0026, 0.0136], ["C", 0.6642, 0.1639, 0.0118], ["C", 0.8334, 0.5026, 0.013], ["C", 0.997, 0.8313, 0.0126], ["C", 0.9976, 0.3341, 0.0128], ["Si", 0.1678, 0.6656, 0.0551], ["Si", 0.3341, 0.0008, 0.0556], ["Si", 0.1655, 0.1678, 0.0545], ["Si", 0.3333, 0.4991, 0.0545], ["Si", 0.501, 0.8351, 0.0541], ["Si", 0.4999, 0.3328, 0.0545], ["Si", 0.6655, 0.666, 0.0537], ["Si", 0.8341, 0.0014, 0.0542], ["Si", 0.6663, 0.1654, 0.0533], ["Si", 0.8327, 0.4999, 0.054], ["Si", 0.9986, 0.833, 0.055], ["Si", 0.9987, 0.3327, 0.0538], ["C", 0.1667, 0.5, 0.0681], ["C", 0.3333, 0.8333, 0.0681], ["C", 0.1667, 1.0, 0.0681], ["C", 0.3333, 0.3333, 0.0681], ["C", 0.5, 0.6667, 0.0681], ["C", 0.5, 0.1667, 0.0681], ["C", 0.6667, 0.5, 0.0681], ["C", 0.8333, 0.8333, 0.0681], ["C", 0.6667, 1.0, 0.0681], ["C", 0.8333, 0.3333, 0.0681], ["C", 0.0, 0.6667, 0.0681], ["C", 0.0, 0.1667, 0.0681], ["Si", 0.1667, 0.5, 0.1091], ["Si", 0.3333, 0.8333, 0.1091], ["Si", 0.1667, 1.0, 0.1091], ["Si", 0.3333, 0.3333, 0.1091], ["Si", 0.5, 0.6667, 0.1091], ["Si", 0.5, 0.1667, 0.1091], ["Si", 0.6667, 0.5, 0.1091], ["Si", 0.8333, 0.8333, 0.1091], ["Si", 0.6667, 1.0, 0.1091], ["Si", 0.8333, 0.3333, 0.1091], ["Si", 0.0, 0.6667, 0.1091], ["Si", 0.0, 0.1667, 0.1091], ["C", 0.1667, 0.6667, 0.1227], ["C", 0.3333, 0.0, 0.1227], ["C", 0.1667, 0.1667, 0.1227], ["C", 0.3333, 0.5, 0.1227], ["C", 0.5, 0.8333, 0.1227], ["C", 0.5, 0.3333, 0.1227], ["C", 0.6667, 0.6667, 0.1227], ["C", 0.8333, 0.0, 0.1227], ["C", 0.6667, 0.1667, 0.1227], ["C", 0.8333, 0.5, 0.1227], ["C", 0.0, 0.8333, 0.1227], ["C", 0.0, 0.3333, 0.1227], ["Si", 0.1667, 0.6667, 0.1636], ["Si", 0.3333, 0.0, 0.1636], ["Si", 0.1667, 0.1667, 0.1636], ["Si", 0.3333, 0.5, 0.1636], ["Si", 0.5, 0.8333, 0.1636], ["Si", 0.5, 0.3333, 0.1636], ["Si", 0.6667, 0.6667, 0.1636], ["Si", 0.8333, 0.0, 0.1636], ["Si", 0.6667, 0.1667, 0.1636], ["Si", 0.8333, 0.5, 0.1636], ["Si", 0.0, 0.8333, 0.1636], ["Si", 0.0, 0.3333, 0.1636], ["C", 1.0, 0.5, 0.1771], ["C", 0.1667, 0.8333, 0.1771], ["C", 0.0, 0.0, 0.1771], ["C", 0.1667, 0.3333, 0.1771], ["C", 0.3333, 0.6667, 0.1771], ["C", 0.3333, 0.1667, 0.1771], ["C", 0.5, 0.5, 0.1771], ["C", 0.6667, 0.8333, 0.1771], ["C", 0.5, 1.0, 0.1771], ["C", 0.6667, 0.3333, 0.1771], ["C", 0.8333, 0.6667, 0.1771], ["C", 0.8333, 0.1667, 0.1771], ["Si", 1.0, 0.5, 0.2181], ["Si", 0.1667, 0.8333, 0.2181], ["Si", 0.0, 0.0, 0.2181], ["Si", 0.1667, 0.3333, 0.2181], ["Si", 0.3333, 0.6667, 0.2181], ["Si", 0.3333, 0.1667, 0.2181], ["Si", 0.5, 0.5, 0.2181], ["Si", 0.6667, 0.8333, 0.2181], ["Si", 0.5, 1.0, 0.2181], ["Si", 0.6667, 0.3333, 0.2181], ["Si", 0.8333, 0.6667, 0.2181], ["Si", 0.8333, 0.1667, 0.2181], ["C", 0.1667, 0.6667, 0.2318], ["C", 0.3333, 0.0, 0.2318], ["C", 0.1667, 0.1667, 0.2318], ["C", 0.3333, 0.5, 0.2318], ["C", 0.5, 0.8333, 0.2318], ["C", 0.5, 0.3333, 0.2318], ["C", 0.6667, 0.6667, 0.2318], ["C", 0.8333, 0.0, 0.2318], ["C", 0.6667, 0.1667, 0.2318], ["C", 0.8333, 0.5, 0.2318], ["C", 0.0, 0.8333, 0.2318], ["C", 0.0, 0.3333, 0.2318], ["H", 0.1667, 0.6667, 0.255], ["H", 0.3333, 0.0, 0.255], ["H", 0.1667, 0.1667, 0.255], ["H", 0.3333, 0.5, 0.255], ["H", 0.5, 0.8333, 0.255], ["H", 0.5, 0.3333, 0.255], ["H", 0.6667, 0.6667, 0.255], ["H", 0.8333, 0.0, 0.255], ["H", 0.6667, 0.1667, 0.255], ["H", 0.8333, 0.5, 0.255], ["H", 0.0, 0.8333, 0.255], ["H", 0.0, 0.3333, 0.255], ["La", 0.6421, 0.1739, 0.7289], ["Y", 0.5676, 0.6546, 0.6605], ["O", 0.8572, 0.5758, 0.6907], ["O", 0.0308, 0.8364, 0.845], ["O", 0.3477, 0.6683, 0.6304], ["Y", 0.01, 0.2946, 0.7373], ["O", 0.8925, 0.9526, 0.7927], ["O", 0.8282, 0.4877, 0.8732], ["O", 0.4724, 0.2656, 0.8412], ["Y", 0.0234, 0.168, 0.9325], ["La", 0.476, 0.2539, 0.9327], ["La", 0.8792, 0.3982, 0.796], ["O", 0.3221, 0.854, 0.8503], ["O", 0.2116, 0.5192, 0.7418], ["O", 0.6387, 0.1775, 0.7873], ["La", 0.7056, 0.4088, 0.6556], ["O", 0.5612, 0.4664, 0.6888], ["La", 0.9781, 0.7927, 0.6645], ["O", 0.9632, 0.2435, 0.7851], ["O", 0.1741, 0.7328, 0.6868], ["O", 0.7398, 0.0395, 0.8419], ["O", 0.1715, 0.3471, 0.6284], ["O", 0.8242, 0.6705, 0.962], ["La", 0.855, 0.9131, 0.731], ["N", 0.2163, 0.079, 0.9067], ["La", 0.8939, 0.9537, 0.8599], ["O", 0.3382, 0.359, 0.7845], ["O", 0.7116, 0.733, 0.8394], ["O", 0.678, 0.4976, 0.7951], ["O", 0.8137, 0.6524, 0.6292], ["O", 0.6747, 0.3444, 0.9645], ["La", 0.4569, 0.7722, 0.7289], ["O", 0.0099, 0.9982, 0.9639], ["La", 0.5122, 0.8022, 0.8612], ["O", 0.9496, 0.7685, 0.7456], ["La", 0.494, 0.5936, 0.7983], ["O", 0.4723, 0.2543, 0.7407], ["O", 0.6489, 0.1976, 0.9087], ["O", 0.6891, 0.2217, 0.6798], ["Y", 0.7274, 0.0265, 0.7938], ["O", 0.5247, 0.9401, 0.6933], ["La", 0.2417, 0.036, 0.7366], ["O", 0.374, 0.6642, 0.966], ["O", 0.6766, 0.8569, 0.9652], ["Y", 0.4859, 0.2633, 0.7931], ["O", 0.506, 0.8223, 0.7923], ["La", 0.8251, 0.2461, 0.8753], ["O", 0.1607, 0.343, 0.9637], ["La", 0.2707, 0.0552, 0.8586], ["O", 0.1619, 0.8315, 0.6293], ["O", 0.6211, 0.5097, 0.9105], ["O", 0.0181, 0.4212, 0.8397], ["O", 0.0007, 0.9969, 0.6305], ["La", 0.0702, 0.6487, 0.8622], ["La", 0.615, 0.4964, 0.8608], ["La", 0.7037, 0.5264, 0.7305], ["O", 0.7475, 0.0415, 0.7434], ["O", 0.6142, 0.6787, 0.7464], ["O", 0.3965, 0.6098, 0.6909], ["N", 0.1305, 0.3046, 0.6927], ["Y", 0.1146, 0.1619, 0.7933], ["La", 0.0701, 0.6397, 0.732], ["O", 0.7682, 0.8486, 0.6842], ["O", 0.0584, 0.6559, 0.795], ["O", 0.5273, 0.0119, 0.6287], ["O", 0.3065, 0.8623, 0.7471], ["La", 0.3486, 0.9504, 0.6633], ["O", 0.8348, 0.0424, 0.9023], ["La", 0.8921, 0.7431, 0.8004], ["La", 0.1684, 0.9181, 0.9419], ["N", 0.455, 0.9955, 0.9602], ["O", 0.5117, 0.4866, 0.6285], ["La", 0.1607, 0.517, 0.6628], ["N", 0.8667, 0.3962, 0.7426], ["Y", 0.1653, 0.1791, 0.6562], ["O", 0.0878, 0.6911, 0.9124], ["O", 0.1141, 0.1542, 0.842], ["La", 0.2987, 0.8457, 0.7983], ["La", 0.2034, 0.5561, 0.9321], ["O", 0.4849, 0.4697, 0.965], ["O", 0.0916, 0.1294, 0.7452], ["La", 0.3393, 0.4035, 0.7198], ["Y", 0.5959, 0.662, 0.9402], ["O", 0.2629, 0.0507, 0.7913], ["N", 0.3997, 0.5611, 0.8473], ["O", 0.6634, 0.8391, 0.629], ["O", 0.8387, 0.1594, 0.9623], ["O", 0.9748, 0.4948, 0.6298], ["O", 0.1812, 0.0195, 0.6866], ["Y", 0.181, 0.3766, 0.8571], ["Y", 0.7077, 0.0239, 0.6598], ["O", 0.3415, 0.1634, 0.6309], ["O", 0.5201, 0.776, 0.91], ["O", 0.8407, 0.1763, 0.6286], ["O", 0.0109, 0.5182, 0.9643], ["Y", 0.6371, 0.0047, 0.9349], ["La", 0.8394, 0.5049, 0.929], ["N", 0.0725, 0.3604, 0.8996], ["O", 0.3071, 0.1519, 0.9671]]}, "definitions": "The barrier for holes is the channel's valence edge less the insulator's, and that for electrons is the insulator's conduction edge less the channel's. By our own rule, the glass's valence edge passes over one filled level for every 20 anions, which in oxides usually puts it 0.2 to 0.7 eV under the highest, and with nitrogen can put it further. Its conduction edge passes over up to as many empty levels that are spread over fewer than ten atoms.", "notes_on_the_results": {"caveats": ["Half or more of this design's stacks partly crystallised, so its mean barriers aren't those of a wholly amorphous insulator."]}, "run_times": ["r²SCAN and HSE06 on the channel's crystal (8 atoms): 8 s on 16 vCPUs (Intel Xeon).", "melt, quench and vibrations of the glass with PET-MAD, 6 runs (97 atoms): 717 to 2,381 s each on 4 vCPUs (AMD EPYC, Intel Xeon).", "r²SCAN relaxation of the glass in the DFT code, 6 runs (97 atoms): 294 to 892 s each on 16 vCPUs (AMD EPYC, Intel Xeon).", "levels of the glass in the DFT code, once with HSE06 and twice with dielectric-dependent PBE0, 6 runs (97 atoms): 298 to 905 s each on 16 vCPUs (AMD EPYC, Intel Xeon).", "melt and quench of the insulator on the channel with PET-MAD, 10 runs (267 atoms): 892 to 1,541 s each on 16 vCPUs (AMD EPYC, Intel Xeon).", "r²SCAN relaxation of the stack in the DFT code, 10 runs (363 atoms): 247 to 696 s each on 16 vCPUs (AMD EPYC, Intel Xeon)."]}